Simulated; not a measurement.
{"formula": "Cu2MgSiS4", "space_group": "I-42m", "property": "doping limits", "method": {"name": "r²SCAN supercells of the charged native defects, at one k-point, corrected for their size, and set against HSE06's band edges", "program": "VASP 6.6.1, with our DFT code for the band edges and the permittivity, and pydefect 0.10.1 for the correction", "known_error": "Where two crystals' limits differed by 0.75 eV or more, the one with the lower value had reached the higher measured carrier density in 26 of 26 p-type pairs, mostly against three oxides, and 36 of 47 n-type ones, and in wide gaps the limits can be too hopeful by 0.7 eV or more."}, "notes": ["A limit is the Fermi level at which the first of these native defects costs nothing, and says nothing of whether a dopant dissolves or is shallow.", "The remaining notes are on the crystal's structure and ground state.", "r²SCAN puts Cu's and Ag's filled d levels too high, so such a compound's gap is typically 0.6 to 1.1 eV too narrow, and can close."], "values": {"host_band_gap_eV": 2.98, "p_type_limit_above_valence_band_eV": 0.21, "n_type_limit_below_conduction_band_eV": 1.78, "growth_for_these_limits": "the best for each doping"}, "structure": {"cell": {"a": 5.391, "c": 10.228}, "sites": [["Cu", "4d", 0, 0.5, 0.25], ["Mg", "2a", 0, 0, 0], ["Si", "2b", 0, 0, 0.5], ["S", "8i", 0.2249, 0.2249, 0.3742]], "relaxed_in": "r²SCAN", "starting_structure": "a calculated one from the Open Quantum Materials Database"}, "ground_state": {"method": "r²SCAN", "program": "our DFT code", "energy_above_hull_meV_per_atom": 3, "magnetic_order": "none"}, "notes_on_the_results": {"notes": ["The limits are from vacancies of Cu, Mg, Si and S; the vacancy of a whole SiS₄ ion; interstitial Cu, Mg, Si and S; the antisites S on Cu, S on Mg, S on Si, Cu on S, Mg on S, Mg on Cu, Si on Cu, Si on Mg, Cu on Mg, Cu on Si, Mg on Si and Si on S. Net charges are in brackets, with any spin. With its electrons paired, each is taken at its usual charges, or, if it has none, at growing charges of both signs, up to one that is too great for it, and beyond 4 only as far as its ions' full charges lead. Unpaired electrons are tried where one of those states has a level for them. A listed state needn't be the defect's stable one anywhere in the gap, and at a high charge may include carriers that the host traps beside it. No molecular ion was calculated as an interstitial. The supercell has 48 atoms, and its images lie 9.9 Å apart. There, at one mean-value k-point, away from Γ, VASP relaxed 75 defect structures with PBEsol, and then, with r²SCAN, each defect's best at each charge that it held. A relaxation stops, often at its first step in the second functional, once it is predicted to gain under 4 meV more in the first or 8 meV in the second, and that gain is counted. One that runs out of steps may have up to 50 meV left. The size correction (after Kumagai and Oba) uses a static permittivity of 8.2.", "Aligned by the mean electrostatic potential, HSE06's valence-band top lies 0.78 eV below r²SCAN's, and its conduction-band bottom 0.07 eV above r²SCAN's, whose gap is 2.13 eV with the supercell's settings. HSE06 can make a gap this wide too narrow, and both limits too hopeful. In our tests the limits were up to 0.7 eV too hopeful in main-group oxides and nitrides, and the gaps fell shortest in salts, while those of titanates and a tantalate were about right. The chemical potentials are bounded by the crystal's competing phases, calculated in our DFT code with r²SCAN at 0 K. Any lower form of its own formula is ignored. These energies put the crystal 3 meV per atom above its competing phases of other formulas, which is within the functional's error, so it is taken as level with them, which narrows the chemical potentials' range or fixes them.", "p-type limit: 0.21 eV, counted from the valence-band top into the gap. With the Fermi level there, Mg on Cu (+) costs nothing. By HSE06's edges that is too near the edge to tell whether p-type doping is hindered. This is with chemical potentials, counted from the elements at 0 K, of 0.00 eV for Cu, −2.50 eV for Mg, −0.88 eV for Si and −0.85 eV for S, in equilibrium with elemental Cu, solid Cu₃SiS₄ from Alexandria, solid Mg₂SiS₄ from the Materials Project and solid MgS from the Materials Project. The limit depends on how stable solid Cu₃SiS₄ really is, for which only a predicted structure was used.", "In that growth, with the Fermi level at the valence-band top, the formation energies, in the order in which the donors would pin it, are −0.21 eV for Mg on Cu (+), 0.58 eV for Si on Mg (2+), 0.35 eV for interstitial Cu (+), 1.37 eV for Si on Cu (3+), 1.33 eV for the S vacancy (2+), 1.55 eV for interstitial Mg (2+), 3.74 eV for interstitial Si (4+), 2.14 eV for Si on Cu (2+, spin 1/2), 4.29 eV for the SiS₄ vacancy (4+), 1.54 eV for Si on Mg (+, spin 1/2), 3.12 eV for Mg on S (2+), 4.69 eV for interstitial Si (3+, spin 1/2), 5.05 eV for the SiS₄ vacancy (3+, spin 1/2), 3.75 eV for S on Si (2+), 1.90 eV for Cu on S (+), 3.33 eV for S on Cu (+), 3.45 eV for interstitial Mg (+, spin 1/2), 3.89 eV for S on Si (+, spin 1/2) and 4.52 eV for Mg on S (+, spin 1/2). Mg on Cu (+) has 4 S at 2.41 Å, where Cu had 4 S at 2.30 Å.", "n-type limit: 1.78 eV, counted from the conduction-band bottom into the gap. With the Fermi level there, Cu on Mg (−) costs nothing. This is with chemical potentials, counted from the elements at 0 K, of 0.00 eV for Cu, −2.50 eV for Mg, −0.40 eV for Si and −0.97 eV for S, in equilibrium with elemental Cu, solid Cu₃SiS₄ from Alexandria, solid Mg₂SiS₄ from the Materials Project and solid Cu₄Si from our own calculations. The limit depends on how stable solid Cu₃SiS₄ really is, for which only a predicted structure was used.", "In that growth, with the Fermi level at the conduction-band bottom, the formation energies, in the order in which the acceptors would pin it, are −1.78 eV for Cu on Mg (−), −1.37 eV for the Cu vacancy (−), −2.52 eV for the Mg vacancy (2−), −1.26 eV for Mg on Si (2−), −0.94 eV for Cu on Si (2−, spin 1/2), −1.33 eV for Cu on Si (3−), −0.14 eV for the Mg vacancy (−, spin 1/2), −0.05 eV for S on Mg (4−), 0.05 eV for S on Mg (3−, spin 1/2), 0.09 eV for the Si vacancy (4−), 0.30 eV for the Si vacancy (3−, spin 1/2), 0.56 eV for S on Mg (2−), 1.27 eV for Si on S (2−), 1.35 eV for the S vacancy (2−), 2.32 eV for the S vacancy (3−, spin 1/2), 1.78 eV for interstitial S (2−), 2.95 eV for Cu on S (3−), 1.01 eV for Mg on Si (−, spin 1/2), 4.10 eV for Cu on S (4−, spin 1/2), 4.92 eV for Mg on S (4−), 2.78 eV for Cu on S (2−, spin 1/2), 4.63 eV for Mg on S (3−, spin 1/2), 1.78 eV for the S vacancy (−, spin 1/2), 1.90 eV for S on Mg (−, spin 1/2), 1.99 eV for Si on S (−, spin 1/2), 2.36 eV for Cu on S (−), 5.50 eV for Mg on S (2−), 2.95 eV for interstitial S (−, spin 1/2) and 5.76 eV for Mg on S (−, spin 1/2). Where a defect costs more at a greater charge, by these energies it never takes that charge with the Fermi level in the gap. Cu on Mg (−) has 4 S at 2.35 Å, where Mg had 4 S at 2.46 Å.", "The S vacancy (+), S on Cu (3+), S on Cu (2+), S on Mg (2+), S on Mg (+), Cu on S (3+), Cu on S (2+), Mg on S (4+) and Mg on S (3+) are left out, since each doesn't hold that charge here, and takes electrons from the valence band or from distant atoms. Whether a defect holds a charge was tested only in PBEsol or r²SCAN, so a state that is left out might be held with the Fermi level between r²SCAN's band edge and HSE06's. The p-type limit lies beyond r²SCAN's own band edge, so such a state could pin the Fermi level sooner. A hole or an electron in a wide orbital that is made of a band's own states is taken to move with that band's edge from r²SCAN to HSE06. The formation energies above include that change, which is 0.78 eV for interstitial Si (3+, spin 1/2), 0.07 eV for the S vacancy (3−, spin 1/2), 0.78 eV for the Mg vacancy (−, spin 1/2) and 0.78 eV for Mg on Si (−, spin 1/2)."]}, "run_times": {"this_property": ["Our DFT code, r²SCAN single point (8 atoms, 75 k-points): 7 s on 4 vCPUs (Intel Xeon).", "Our DFT code, HSE06 single point with band energies (8 atoms, 75 k-points, bands at 4 k-points): 22 s on 16 vCPUs (Intel Xeon).", "Our DFT code, r²SCAN single point with band energies (8 atoms, 147 k-points, bands at 4 k-points): 7 s on 4 vCPUs (Intel Xeon).", "Our DFT code, r²SCAN DFPT Γ-point phonons, permittivity and Born charges with their ground state (8 atoms, 5×5×5 k-mesh, further k-points of its own for the field's response): 21 s on 16 vCPUs (AMD EPYC).", "pydefect, finite-size charge corrections, 123 runs: 1 to 4 s each on 4 vCPUs, summing to 4.9 min.", "Its runs, timed or not, include those on the perfect crystal, and any on an element, but not those behind its hull of competing phases."]}}